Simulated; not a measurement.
{"formula": "TlYP2Se6", "space_group": "P2_1", "property": "electric field gradients and quadrupole couplings", "method": {"name": "r²SCAN+rVV10", "program": "dft", "known_error": "In our tests on 74 crystals, 83 quadrupole couplings of various elements lay typically 10% from the measured ones, and within 25% four times in five, though small ones can be far off."}, "notes": ["The gradients are for atoms at rest. Vzz is the tensor's principal value of largest size. A site's number counts its element's sites in the structure's order.", "Spin–orbit coupling is left out, which can move the gradients at and beside Tl. In our tests it moved some heavy elements' by next to nothing, and Bi's in Bi₂Se₃ by over half.", "We haven't compared a gradient at Tl with measurement, so the known error doesn't cover it.", "The remaining notes are on the crystal's structure and ground state.", "The gap in r²SCAN+rVV10 is typically 20 to 30% too narrow, by our tests."], "caution": "Some of these results are doubtful; see the notes after them.", "values": {"sites": {"Tl": {"Vzz_1e21_V_per_m2": 4.88, "asymmetry": 0.2}, "Y": {"Vzz_1e21_V_per_m2": 2.67, "asymmetry": 0.98}, "P1": {"Vzz_1e21_V_per_m2": -1.53, "asymmetry": 0.9, "Vzz_axis": "at 45° to its shortest bond (to Se)"}, "P2": {"Vzz_1e21_V_per_m2": 1.55, "asymmetry": 0.92, "Vzz_axis": "at 81° to its shortest bond (to Se)"}, "Se1": {"Vzz_1e21_V_per_m2": 44.3, "asymmetry": 0.23}, "Se2": {"Vzz_1e21_V_per_m2": 43.0, "asymmetry": 0.19}, "Se3": {"Vzz_1e21_V_per_m2": 43.4, "asymmetry": 0.26}, "Se4": {"Vzz_1e21_V_per_m2": 44.8, "asymmetry": 0.21}, "Se5": {"Vzz_1e21_V_per_m2": 42.5, "asymmetry": 0.16}, "Se6": {"Vzz_1e21_V_per_m2": 41.8, "asymmetry": 0.01}}}, "structure": {"cell": {"a": 6.766, "b": 7.538, "c": 10.162, "beta": 90.85}, "sites": [["Tl", "2a", 0.1825, 0, 0.4913], ["Y", "2a", 0.2856, 0.7774, 0.9981], ["P", "2a", 0.1868, 0.2864, 0.8225], ["P", "2a", 0.3127, 0.5063, 0.7013], ["Se", "2a", 0.0912, 0.6911, 0.2602], ["Se", "2a", 0.0998, 0.7179, 0.7297], ["Se", "2a", 0.1285, 0.4113, 0.0163], ["Se", "2a", 0.3519, 0.411, 0.5057], ["Se", "2a", 0.4252, 0.0858, 0.8279], ["Se", "2a", 0.4269, 0.0874, 0.1749]], "relaxed_in": "r²SCAN+rVV10", "starting_structure": "a calculated one from the Materials Project"}, "ground_state": {"method": "r²SCAN+rVV10", "program": "dft", "energy_above_hull_meV_per_atom": 0, "magnetic_order": "none"}, "notes_on_the_results": {"notes": ["By Löwdin's projections, P1's p orbital along the axis of Vzz holds 1.05 electrons, and the two across it 0.99 each on average; P2's p orbital along the axis of Vzz holds 1.01 electrons, and the two across it 1.01 each on average. These counts move charge from anions to cations, so they compare only between sites with like neighbours, and to about 0.03 electron. In our tests an imbalance of under 0.2 electron followed the gradient poorly.", "Where the asymmetry is near 1, Vzz's sign and axis say little."]}, "run_times": {"this_property": ["r²SCAN+rVV10 single point with electric field gradients (20 atoms, 72 k-points): 29 s on 16 vCPUs (AMD EPYC).", "r²SCAN+rVV10 single point (20 atoms, 72 k-points): 44 s on 16 vCPUs (AMD EPYC).", "Together these used 19 vCPU-minutes."]}}